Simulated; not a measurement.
{"formula": "K3B6O10Cl", "space_group": "R3m", "property": "electronic permittivity and Born charges", "method": {"name": "HSE06 perturbation theory, with the ions held, on the structure from r²SCAN", "program": "dft", "known_error": "In our tests of HSE06 on 19 crystals without moments, the electronic permittivity was typically 2% from the measured one, and at worst 35% too low."}, "notes": ["The indices and the reflectance, at normal incidence, hold well below the gap and above the vibrations, and the polarisability is by Clausius and Mossotti's relation. A single permittivity is a mean over directions, and the single index and the reflectance follow from the mean electronic permittivity. The principal indices are listed lowest first, and the birefringence is their spread.", "Tensors have x along a and y in the plane of a and b, and a Born tensor is that of the atom at its site's listed position, with a row for each direction of the field. An element's sites are numbered in the structure's order.", "The structure's stability wasn't tested in HSE06.", "The remaining notes are on the crystal's structure and ground state.", "The gap in r²SCAN is typically 20 to 30% too narrow, by our tests."], "structure": {"cell": {"a": 10.073, "c": 8.86}, "sites": [["K", "9b", 0.1538, 0.8462, 0], ["B", "9b", 0.1506, 0.8494, 0.5538], ["B", "9b", 0.246, 0.754, 0.3354], ["O", "3a", 0, 0, 0.6601], ["O", "9b", 0.2228, 0.7772, 0.4925], ["O", "18c", 0.0994, 0.4319, 0.257], ["Cl", "3a", 0, 0, 0.2098]], "relaxed_in": "r²SCAN", "starting_structure": "a measured one from the Crystallography Open Database"}, "values": {"electronic_permittivity": 2.37, "refractive_index": 1.54, "principal_refractive_indices": [1.506, 1.554, 1.554], "birefringence": 0.048, "reflectance_below_the_gap": 0.045, "electronic_polarisability_Å3_per_formula_unit": 19.4, "electronic_permittivity_tensor": [[2.41, 0, 0], [0, 2.41, 0], [0, 0, 2.27]], "born_charges_e": [{"site": "K", "mean": 1.18, "tensor": [[1.19, 0.01, 0.07], [0.01, 1.2, -0.04], [0.05, -0.03, 1.15]]}, {"site": "B1", "mean": 2.12, "tensor": [[2.57, -0.01, -0.75], [-0.01, 2.56, 0.43], [-0.92, 0.53, 1.23]]}, {"site": "B2", "mean": 2.5, "tensor": [[2.44, 0.05, -0.52], [0.05, 2.5, 0.3], [-0.12, 0.07, 2.57]]}, {"site": "O1", "mean": -1.68, "tensor": [[-2.08, 0, 0], [0, -2.08, 0], [0, 0, -0.87]]}, {"site": "O2", "mean": -1.7, "tensor": [[-1.8, 0.39, 0.81], [0.39, -1.35, -0.47], [0.77, -0.44, -1.95]]}, {"site": "O3", "mean": -1.58, "tensor": [[-2.21, 0.12, -0.56], [0.19, -1.35, 0.05], [-0.6, -0.04, -1.18]]}, {"site": "Cl", "mean": -1.14, "tensor": [[-1.19, 0, 0], [0, -1.19, 0], [0, 0, -1.04]]}]}, "measured": ["Measured: size of the birefringence 0.0464 (single crystal, at 1064 nm, minimum deviation)."], "ground_state": {"method": "r²SCAN", "program": "dft", "energy_above_hull_meV_per_atom": 0, "magnetic_order": "none"}, "run_times": {"this_property": ["HSE06 single point (20 atoms, 3×3×3 k-mesh): 22 s on 16 vCPUs (AMD EPYC).", "HSE06 DFPT permittivity and Born charges with their ground state (20 atoms, 3×3×3 k-mesh, further k-points of its own for the field's response): 54 s on 16 vCPUs (AMD EPYC).", "Together these used 20 vCPU-minutes."]}}